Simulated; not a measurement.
{"material": "amorphous P₀.₉Ta₀.₁O₂.₅ on GaN", "family": "amorphous insulators on GaN and silicon carbide", "design": {"channel": "GaN", "host": "P", "guest": "Ta", "share": 0.1, "nitrogen": 0}, "what": "one periodic stack of amorphous P₀.₉Ta₀.₁O₂.₅ and GaN(0001), with two interfaces", "formula": "Ga120Ta3H18N120O89P29", "method": "Quenched from the melt with the learned potential PET-MAD, and partly relaxed in r²SCAN with the channel's inner planes held. The barriers use this stack's line-up, HSE06 edges for the channel, and dielectric-dependent PBE0 edges for the vibrating glass. The channel is two mirrored halves, whose backs are capped with hydrogen and face each other across a gap.", "check_against_measurements": {"summary": "Barriers for holes were compared with 18 photoemission values from three groups, mostly of simple oxides on GaN. A change of insulator within one group's values was 0.63 eV off, against 1.03 eV for predicting no change, but among the metal oxides alone it was hardly better than predicting no change. Barriers for electrons failed the same check (1.6 eV off, no better than no change), and oxynitrides, the interface's own dipole and the other properties are unchecked.", "properties": {"barrier for holes": {"bar": "missed, with an error in a change of 0.63 eV, where 0.5 was allowed and predicting no change gives 1.03", "least_change_taken_as_resolved": "0.65 eV"}}, "failed": {"barrier for electrons": "an error in a change of 1.63 eV, against a bar of 0.50 and 1.60 for predicting no change"}}, "known_limit": "Against 12 measured cases on GaN and SiC, ten of this method's conduction edges were within about 0.8 eV, as often high as low. MgO's was about 3 eV too low, and that of an oxide of Al and Ti 1.5 eV too high. So a change in the barrier for electrons between insulators was no better than predicting none.", "caveats": ["By our own rule, a cell is partly crystallised if its cations' strongest Bragg peak is over half a perfect crystal's. Glassy ones have 0.15 to 0.4 of it, and some lie between.", "The hybrid's gaps of these glasses can miss those of real films by about 2 eV either way. Silica's is 9.9 eV against a measured 8.9 (Afanas'ev and Stesmans, 2000), and MgO's barriers on GaN are 2.3 eV for holes and 0.1 for electrons, against a measured 1.2 and 2.8 (Supardan and colleagues, 2019)."], "quench_ps": 13.8, "partly_crystallised": false, "strongest_bragg_peak_of_the_cations": 0.33, "barriers_ev": {"electrons": null, "holes": null}, "r2scan_gap_at_one_k_point_ev": 0.057, "largest_force_left_ev_angstrom": 0.176, "structure_from_learned_potential": {"lattice_angstrom": [[9.567, 5.524, 0.0], [-9.567, 5.524, 0.0], [0.0, 0.0, 51.507]], "sites_fractional": [["Ga", 0.0036, 0.509, 0.5457], ["Ga", 0.1717, 0.833, 0.5438], ["Ga", 0.9965, 0.9913, 0.5462], ["Ga", 0.167, 0.3338, 0.5446], ["Ga", 0.3348, 0.6653, 0.5434], ["Ga", 0.3334, 0.1698, 0.5455], ["Ga", 0.5001, 0.4986, 0.5426], ["Ga", 0.66, 0.8282, 0.5451], ["Ga", 0.5047, 0.0024, 0.542], ["Ga", 0.6668, 0.3308, 0.5448], ["Ga", 0.8313, 0.6649, 0.5431], ["Ga", 0.8371, 0.1703, 0.5446], ["N", 0.1707, 0.667, 0.5315], ["N", 0.3367, 0.005, 0.5332], ["N", 0.161, 0.161, 0.5334], ["N", 0.333, 0.4989, 0.5313], ["N", 0.499, 0.8324, 0.5314], ["N", 0.5015, 0.331, 0.532], ["N", 0.6651, 0.6666, 0.5317], ["N", 0.8309, 0.9964, 0.5343], ["N", 0.6721, 0.1694, 0.5313], ["N", 0.832, 0.4982, 0.5328], ["N", 0.0023, 0.8305, 0.5322], ["N", 0.0037, 0.3405, 0.533], ["Ga", 0.167, 0.6661, 0.4939], ["Ga", 0.3335, 0.0011, 0.4943], ["Ga", 0.1657, 0.1656, 0.4948], ["Ga", 0.3329, 0.4998, 0.4938], ["Ga", 0.4999, 0.8326, 0.4937], ["Ga", 0.5004, 0.3326, 0.4941], ["Ga", 0.6663, 0.6668, 0.4938], ["Ga", 0.8331, 0.9994, 0.495], ["Ga", 0.6682, 0.1679, 0.4938], ["Ga", 0.8332, 0.4993, 0.4944], ["Ga", 0.0005, 0.8334, 0.4942], ["Ga", 0.0011, 0.3351, 0.4947], ["N", 0.0, 0.5, 0.4819], ["N", 0.1667, 0.8333, 0.4819], ["N", 0.0, 0.0, 0.4819], ["N", 0.1667, 0.3333, 0.4819], ["N", 0.3333, 0.6667, 0.4819], ["N", 0.3333, 0.1667, 0.4819], ["N", 0.5, 0.5, 0.4819], ["N", 0.6667, 0.8333, 0.4819], ["N", 0.5, 0.0, 0.4819], ["N", 0.6667, 0.3333, 0.4819], ["N", 0.8333, 0.6667, 0.4819], ["N", 0.8333, 0.1667, 0.4819], ["Ga", 0.0, 0.5, 0.4439], ["Ga", 0.1667, 0.8333, 0.4439], ["Ga", 0.0, 0.0, 0.4439], ["Ga", 0.1667, 0.3333, 0.4439], ["Ga", 0.3333, 0.6667, 0.4439], ["Ga", 0.3333, 0.1667, 0.4439], ["Ga", 0.5, 0.5, 0.4439], ["Ga", 0.6667, 0.8333, 0.4439], ["Ga", 0.5, 0.0, 0.4439], ["Ga", 0.6667, 0.3333, 0.4439], ["Ga", 0.8333, 0.6667, 0.4439], ["Ga", 0.8333, 0.1667, 0.4439], ["N", 0.1667, 0.6667, 0.4315], ["N", 0.3333, 1.0, 0.4315], ["N", 0.1667, 0.1667, 0.4315], ["N", 0.3333, 0.5, 0.4315], ["N", 0.5, 0.8333, 0.4315], ["N", 0.5, 0.3333, 0.4315], ["N", 0.6667, 0.6667, 0.4315], ["N", 0.8333, 1.0, 0.4315], ["N", 0.6667, 0.1667, 0.4315], ["N", 0.8333, 0.5, 0.4315], ["N", 0.0, 0.8333, 0.4315], ["N", 1.0, 0.3333, 0.4315], ["Ga", 0.1667, 0.6667, 0.3935], ["Ga", 0.3333, 1.0, 0.3935], ["Ga", 0.1667, 0.1667, 0.3935], ["Ga", 0.3333, 0.5, 0.3935], ["Ga", 0.5, 0.8333, 0.3935], ["Ga", 0.5, 0.3333, 0.3935], ["Ga", 0.6667, 0.6667, 0.3935], ["Ga", 0.8333, 1.0, 0.3935], ["Ga", 0.6667, 0.1667, 0.3935], ["Ga", 0.8333, 0.5, 0.3935], ["Ga", 0.0, 0.8333, 0.3935], ["Ga", 1.0, 0.3333, 0.3935], ["N", 0.0, 0.5, 0.381], ["N", 0.1667, 0.8333, 0.381], ["N", 0.0, 0.0, 0.381], ["N", 0.1667, 0.3333, 0.381], ["N", 0.3333, 0.6667, 0.381], ["N", 0.3333, 0.1667, 0.381], ["N", 0.5, 0.5, 0.381], ["N", 0.6667, 0.8333, 0.381], ["N", 0.5, 0.0, 0.381], ["N", 0.6667, 0.3333, 0.381], ["N", 0.8333, 0.6667, 0.381], ["N", 0.8333, 0.1667, 0.381], ["Ga", 0.0, 0.5, 0.343], ["Ga", 0.1667, 0.8333, 0.343], ["Ga", 0.0, 0.0, 0.343], ["Ga", 0.1667, 0.3333, 0.343], ["Ga", 0.3333, 0.6667, 0.343], ["Ga", 0.3333, 0.1667, 0.343], ["Ga", 0.5, 0.5, 0.343], ["Ga", 0.6667, 0.8333, 0.343], ["Ga", 0.5, 0.0, 0.343], ["Ga", 0.6667, 0.3333, 0.343], ["Ga", 0.8333, 0.6667, 0.343], ["Ga", 0.8333, 0.1667, 0.343], ["N", 0.1667, 0.6667, 0.3306], ["N", 0.3333, 1.0, 0.3306], ["N", 0.1667, 0.1667, 0.3306], ["N", 0.3333, 0.5, 0.3306], ["N", 0.5, 0.8333, 0.3306], ["N", 0.5, 0.3333, 0.3306], ["N", 0.6667, 0.6667, 0.3306], ["N", 0.8333, 1.0, 0.3306], ["N", 0.6667, 0.1667, 0.3306], ["N", 0.8333, 0.5, 0.3306], ["N", 0.0, 0.8333, 0.3306], ["N", 1.0, 0.3333, 0.3306], ["H", 0.3333, 1.0, 0.3108], ["H", 0.1667, 0.1667, 0.3108], ["H", 0.3333, 0.5, 0.3108], ["H", 0.5, 0.8333, 0.3108], ["H", 0.6667, 0.6667, 0.3108], ["H", 0.6667, 0.1667, 0.3108], ["H", 0.8333, 0.5, 0.3108], ["H", 0.0, 0.8333, 0.3108], ["H", 1.0, 0.3333, 0.3108], ["Ga", 0.999, 0.4966, 0.001], ["Ga", 0.1613, 0.8301, 0.0001], ["Ga", 0.9995, 0.0014, 0.0026], ["Ga", 0.1646, 0.329, 0.0004], ["Ga", 0.3309, 0.6693, 0.0009], ["Ga", 0.3268, 0.1629, 0.0001], ["Ga", 0.5002, 0.4969, 0.0007], ["Ga", 0.6619, 0.8248, 0.9992], ["Ga", 0.4995, 0.0001, 0.0008], ["Ga", 0.6649, 0.33, 0.0016], ["Ga", 0.834, 0.6668, 0.0012], ["Ga", 0.8279, 0.1624, 0.0006], ["N", 0.1623, 0.6646, 0.0129], ["N", 0.3294, 0.996, 0.0115], ["N", 0.1661, 0.1671, 0.0146], ["N", 0.3322, 0.5006, 0.0111], ["N", 0.5009, 0.8333, 0.0122], ["N", 0.4963, 0.3288, 0.012], ["N", 0.6665, 0.6635, 0.0129], ["N", 0.8263, 0.994, 0.0117], ["N", 0.6648, 0.1646, 0.0143], ["N", 0.833, 0.4987, 0.0121], ["N", 0.9983, 0.8333, 0.0133], ["N", 0.9973, 0.329, 0.012], ["Ga", 0.1662, 0.6668, 0.0508], ["Ga", 0.3328, 0.9996, 0.0501], ["Ga", 0.1671, 0.1671, 0.0514], ["Ga", 0.3331, 0.5, 0.0502], ["Ga", 0.5009, 0.8339, 0.0504], ["Ga", 0.4992, 0.3324, 0.0504], ["Ga", 0.667, 0.6668, 0.0507], ["Ga", 0.8318, 0.999, 0.0503], ["Ga", 0.6666, 0.1663, 0.0512], ["Ga", 0.8335, 0.4999, 0.0506], ["Ga", 0.0002, 0.8334, 0.051], ["Ga", 0.9997, 0.3324, 0.0504], ["N", 0.0, 0.5, 0.0628], ["N", 0.1667, 0.8333, 0.0628], ["N", 0.0, 0.0, 0.0628], ["N", 0.1667, 0.3333, 0.0628], ["N", 0.3333, 0.6667, 0.0628], ["N", 0.3333, 0.1667, 0.0628], ["N", 0.5, 0.5, 0.0628], ["N", 0.6667, 0.8333, 0.0628], ["N", 0.5, 0.0, 0.0628], ["N", 0.6667, 0.3333, 0.0628], ["N", 0.8333, 0.6667, 0.0628], ["N", 0.8333, 0.1667, 0.0628], ["Ga", 0.0, 0.5, 0.1008], ["Ga", 0.1667, 0.8333, 0.1008], ["Ga", 0.0, 0.0, 0.1008], ["Ga", 0.1667, 0.3333, 0.1008], ["Ga", 0.3333, 0.6667, 0.1008], ["Ga", 0.3333, 0.1667, 0.1008], ["Ga", 0.5, 0.5, 0.1008], ["Ga", 0.6667, 0.8333, 0.1008], ["Ga", 0.5, 0.0, 0.1008], ["Ga", 0.6667, 0.3333, 0.1008], ["Ga", 0.8333, 0.6667, 0.1008], ["Ga", 0.8333, 0.1667, 0.1008], ["N", 0.1667, 0.6667, 0.1133], ["N", 0.3333, 1.0, 0.1133], ["N", 0.1667, 0.1667, 0.1133], ["N", 0.3333, 0.5, 0.1133], ["N", 0.5, 0.8333, 0.1133], ["N", 0.5, 0.3333, 0.1133], ["N", 0.6667, 0.6667, 0.1133], ["N", 0.8333, 1.0, 0.1133], ["N", 0.6667, 0.1667, 0.1133], ["N", 0.8333, 0.5, 0.1133], ["N", 0.0, 0.8333, 0.1133], ["N", 1.0, 0.3333, 0.1133], ["Ga", 0.1667, 0.6667, 0.1513], ["Ga", 0.3333, 1.0, 0.1513], ["Ga", 0.1667, 0.1667, 0.1513], ["Ga", 0.3333, 0.5, 0.1513], ["Ga", 0.5, 0.8333, 0.1513], ["Ga", 0.5, 0.3333, 0.1513], ["Ga", 0.6667, 0.6667, 0.1513], ["Ga", 0.8333, 1.0, 0.1513], ["Ga", 0.6667, 0.1667, 0.1513], ["Ga", 0.8333, 0.5, 0.1513], ["Ga", 0.0, 0.8333, 0.1513], ["Ga", 1.0, 0.3333, 0.1513], ["N", 0.0, 0.5, 0.1637], ["N", 0.1667, 0.8333, 0.1637], ["N", 0.0, 0.0, 0.1637], ["N", 0.1667, 0.3333, 0.1637], ["N", 0.3333, 0.6667, 0.1637], ["N", 0.3333, 0.1667, 0.1637], ["N", 0.5, 0.5, 0.1637], ["N", 0.6667, 0.8333, 0.1637], ["N", 0.5, 0.0, 0.1637], ["N", 0.6667, 0.3333, 0.1637], ["N", 0.8333, 0.6667, 0.1637], ["N", 0.8333, 0.1667, 0.1637], ["Ga", 0.0, 0.5, 0.2017], ["Ga", 0.1667, 0.8333, 0.2017], ["Ga", 0.0, 0.0, 0.2017], ["Ga", 0.1667, 0.3333, 0.2017], ["Ga", 0.3333, 0.6667, 0.2017], ["Ga", 0.3333, 0.1667, 0.2017], ["Ga", 0.5, 0.5, 0.2017], ["Ga", 0.6667, 0.8333, 0.2017], ["Ga", 0.5, 0.0, 0.2017], ["Ga", 0.6667, 0.3333, 0.2017], ["Ga", 0.8333, 0.6667, 0.2017], ["Ga", 0.8333, 0.1667, 0.2017], ["N", 0.1667, 0.6667, 0.2141], ["N", 0.3333, 1.0, 0.2141], ["N", 0.1667, 0.1667, 0.2141], ["N", 0.3333, 0.5, 0.2141], ["N", 0.5, 0.8333, 0.2141], ["N", 0.5, 0.3333, 0.2141], ["N", 0.6667, 0.6667, 0.2141], ["N", 0.8333, 1.0, 0.2141], ["N", 0.6667, 0.1667, 0.2141], ["N", 0.8333, 0.5, 0.2141], ["N", 0.0, 0.8333, 0.2141], ["N", 1.0, 0.3333, 0.2141], ["H", 0.3333, 1.0, 0.2339], ["H", 0.1667, 0.1667, 0.2339], ["H", 0.3333, 0.5, 0.2339], ["H", 0.5, 0.8333, 0.2339], ["H", 0.6667, 0.6667, 0.2339], ["H", 0.6667, 0.1667, 0.2339], ["H", 0.8333, 0.5, 0.2339], ["H", 0.0, 0.8333, 0.2339], ["H", 1.0, 0.3333, 0.2339], ["P", 0.9469, 0.3784, 0.8879], ["Ta", 0.4314, 0.5267, 0.8501], ["O", 0.0588, 0.7438, 0.6798], ["O", 0.9882, 0.8984, 0.6545], ["O", 0.9826, 0.8509, 0.8752], ["O", 0.1615, 0.2976, 0.9649], ["O", 0.2827, 0.1553, 0.9651], ["O", 0.3642, 0.4669, 0.8134], ["O", 0.6361, 0.6409, 0.923], ["O", 0.2794, 0.4952, 0.6509], ["O", 0.8567, 0.6799, 0.965], ["P", 0.5608, 0.6333, 0.9482], ["O", 0.3657, 0.6606, 0.8375], ["Ta", 0.8155, 0.7514, 0.8552], ["O", 0.0119, 0.5729, 0.5796], ["O", 0.7536, 0.6189, 0.8842], ["Ta", 0.0964, 0.9867, 0.9], ["O", 0.8149, 0.8012, 0.6191], ["O", 0.7653, 0.6707, 0.6613], ["O", 0.7892, 0.1556, 0.9649], ["O", 0.2652, 0.7681, 0.8718], ["O", 0.1213, 0.8102, 0.9643], ["P", 0.8226, 0.821, 0.6509], ["O", 0.6452, 0.4624, 0.6913], ["O", 0.7359, 0.8627, 0.8778], ["P", 0.1066, 0.861, 0.6622], ["O", 0.988, 0.2626, 0.8834], ["P", 0.6252, 0.5174, 0.9007], ["O", 0.129, 0.7331, 0.8208], ["O", 0.5351, 0.5092, 0.9652], ["O", 0.703, 0.3661, 0.7961], ["O", 0.784, 0.2991, 0.8858], ["P", 0.8709, 0.0531, 0.8261], ["O", 0.204, 0.8259, 0.5786], ["O", 0.6159, 0.7868, 0.5813], ["P", 0.0461, 0.5306, 0.9367], ["O", 0.6946, 0.0476, 0.8933], ["O", 0.5217, 0.1381, 0.8839], ["P", 0.9838, 0.6318, 0.8167], ["O", 0.1989, 0.6023, 0.9273], ["O", 0.338, 0.2084, 0.5814], ["O", 0.6652, 0.1803, 0.9265], ["O", 0.4838, 0.6318, 0.6188], ["O", 0.2188, 0.3841, 0.86], ["O", 0.4056, 0.6383, 0.881], ["O", 0.2423, 0.1943, 0.8096], ["P", 0.9876, 0.7512, 0.9482], ["O", 0.6801, 0.3093, 0.9662], ["O", 0.007, 0.7581, 0.6088], ["O", 0.3539, 0.6634, 0.5801], ["O", 0.5216, 0.881, 0.8614], ["O", 0.7347, 0.043, 0.6122], ["O", 0.6455, 0.3817, 0.626], ["P", 0.354, 0.7104, 0.9389], ["O", 0.8931, 0.2051, 0.5787], ["O", 0.4349, 0.8335, 0.9233], ["O", 0.6586, 0.2328, 0.7132], ["O", 0.3548, 0.3651, 0.6191], ["O", 0.6149, 0.3557, 0.7512], ["O", 0.9904, 0.2098, 0.6243], ["P", 0.864, 0.4315, 0.7901], ["O", 0.9032, 0.3612, 0.7712], ["O", 0.622, 0.6558, 0.8437], ["O", 0.4882, 0.8558, 0.6139], ["P", 0.5621, 0.2855, 0.7791], ["O", 0.3249, 0.728, 0.9674], ["O", 0.9286, 0.4645, 0.8194], ["O", 0.9662, 0.3974, 0.9198], ["O", 0.2377, 0.9602, 0.6501], ["O", 0.9827, 0.8487, 0.9288], ["O", 0.5166, 0.4958, 0.6536], ["O", 0.8759, 0.6558, 0.8326], ["O", 0.5779, 0.6596, 0.6928], ["O", 0.4469, 0.3555, 0.84], ["O", 0.88, 0.9235, 0.8336], ["O", 0.6438, 0.4163, 0.916], ["P", 0.3672, 0.7295, 0.8637], ["O", 0.4131, 0.223, 0.7195], ["P", 0.6202, 0.5698, 0.6797], ["O", 0.561, 0.1215, 0.6171], ["O", 0.5262, 0.0453, 0.9655], ["P", 0.8773, 0.1965, 0.6084], ["P", 0.5856, 0.0088, 0.6044], ["O", 0.974, 0.9372, 0.582], ["P", 0.3968, 0.4956, 0.6388], ["O", 0.8059, 0.6768, 0.5784], ["P", 0.11, 0.7011, 0.597], ["P", 0.0933, 0.2456, 0.8631], ["P", 0.6479, 0.1622, 0.8963], ["P", 0.6735, 0.2924, 0.6098], ["O", 0.1758, 0.6776, 0.6193], ["O", 0.5688, 0.0104, 0.5756], ["O", 0.8179, 0.2979, 0.6161], ["P", 0.6635, 0.1709, 0.9564], ["O", 0.1343, 0.1433, 0.9265], ["O", 0.4757, 0.4713, 0.5781], ["O", 0.4933, 0.472, 0.8853], ["O", 0.026, 0.4895, 0.9647], ["O", 0.2106, 0.3443, 0.5798], ["O", 0.0181, 0.0342, 0.9677], ["O", 0.4085, 0.6007, 0.9404], ["P", 0.5604, 0.2711, 0.7235], ["P", 0.4821, 0.7267, 0.5973], ["O", 0.0181, 0.509, 0.8741], ["O", 0.007, 0.1909, 0.8378], ["P", 0.9024, 0.7964, 0.5962], ["O", 0.7602, 0.904, 0.658], ["O", 0.9204, 0.5986, 0.7874], ["P", 0.3704, 0.3285, 0.813], ["O", 0.8427, 0.0758, 0.7999], ["O", 0.6657, 0.3001, 0.5802], ["O", 0.485, 0.3618, 0.7903], ["O", 0.2479, 0.9825, 0.9017], ["O", 0.6315, 0.7718, 0.9633], ["P", 0.151, 0.1586, 0.9555], ["O", 0.7563, 0.0512, 0.8469], ["P", 0.673, 0.9484, 0.8694], ["O", 0.9856, 0.6278, 0.9306], ["O", 0.116, 0.1354, 0.8753], ["O", 0.4935, 0.1348, 0.7805], ["P", 0.343, 0.3455, 0.5893]]}, "structure_after_r2scan": {"lattice_angstrom": [[9.567, 5.524, 0.0], [-9.567, 5.524, 0.0], [0.0, 0.0, 51.507]], "sites_fractional": [["Ga", 0.0024, 0.5081, 0.5459], ["Ga", 0.1706, 0.8324, 0.5439], ["Ga", 0.9957, 0.9904, 0.5466], ["Ga", 0.1662, 0.3331, 0.5444], ["Ga", 0.3345, 0.6649, 0.5436], ["Ga", 0.3323, 0.1688, 0.5455], ["Ga", 0.4992, 0.4979, 0.5428], ["Ga", 0.6592, 0.8275, 0.5454], ["Ga", 0.5035, 0.0013, 0.5418], ["Ga", 0.665, 0.3295, 0.5448], ["Ga", 0.8305, 0.664, 0.5437], ["Ga", 0.8362, 0.1709, 0.5447], ["N", 0.1703, 0.6666, 0.5316], ["N", 0.3358, 0.0044, 0.533], ["N", 0.1601, 0.16, 0.5334], ["N", 0.3326, 0.4987, 0.5313], ["N", 0.4989, 0.8316, 0.5314], ["N", 0.5001, 0.3305, 0.5319], ["N", 0.6645, 0.666, 0.5319], ["N", 0.8305, 0.9967, 0.5346], ["N", 0.6708, 0.1684, 0.5313], ["N", 0.8307, 0.4973, 0.5329], ["N", 0.001, 0.8297, 0.5323], ["N", 0.0035, 0.3402, 0.5329], ["Ga", 0.167, 0.6661, 0.494], ["Ga", 0.3334, 0.0011, 0.4943], ["Ga", 0.1654, 0.1654, 0.4948], ["Ga", 0.3329, 0.4999, 0.4938], ["Ga", 0.4999, 0.8324, 0.4937], ["Ga", 0.5002, 0.3326, 0.4941], ["Ga", 0.6663, 0.6668, 0.494], ["Ga", 0.833, 0.9994, 0.4952], ["Ga", 0.6681, 0.1679, 0.4938], ["Ga", 0.8331, 0.4993, 0.4946], ["Ga", 0.0002, 0.8332, 0.4944], ["Ga", 0.0012, 0.3353, 0.4947], ["N", 0.0, 0.5, 0.4819], ["N", 0.1667, 0.8333, 0.4819], ["N", 0.0, 0.0, 0.4819], ["N", 0.1667, 0.3333, 0.4819], ["N", 0.3333, 0.6667, 0.4819], ["N", 0.3333, 0.1667, 0.4819], ["N", 0.5, 0.5, 0.4819], ["N", 0.6667, 0.8333, 0.4819], ["N", 0.5, 0.0, 0.4819], ["N", 0.6667, 0.3333, 0.4819], ["N", 0.8333, 0.6667, 0.4819], ["N", 0.8333, 0.1667, 0.4819], ["Ga", 0.0, 0.5, 0.4439], ["Ga", 0.1667, 0.8333, 0.4439], ["Ga", 0.0, 0.0, 0.4439], ["Ga", 0.1667, 0.3333, 0.4439], ["Ga", 0.3333, 0.6667, 0.4439], ["Ga", 0.3333, 0.1667, 0.4439], ["Ga", 0.5, 0.5, 0.4439], ["Ga", 0.6667, 0.8333, 0.4439], ["Ga", 0.5, 0.0, 0.4439], ["Ga", 0.6667, 0.3333, 0.4439], ["Ga", 0.8333, 0.6667, 0.4439], ["Ga", 0.8333, 0.1667, 0.4439], ["N", 0.1667, 0.6667, 0.4315], ["N", 0.3333, 1.0, 0.4315], ["N", 0.1667, 0.1667, 0.4315], ["N", 0.3333, 0.5, 0.4315], ["N", 0.5, 0.8333, 0.4315], ["N", 0.5, 0.3333, 0.4315], ["N", 0.6667, 0.6667, 0.4315], ["N", 0.8333, 1.0, 0.4315], ["N", 0.6667, 0.1667, 0.4315], ["N", 0.8333, 0.5, 0.4315], ["N", 0.0, 0.8333, 0.4315], ["N", 1.0, 0.3333, 0.4315], ["Ga", 0.1667, 0.6667, 0.3935], ["Ga", 0.3333, 1.0, 0.3935], ["Ga", 0.1667, 0.1667, 0.3935], ["Ga", 0.3333, 0.5, 0.3935], ["Ga", 0.5, 0.8333, 0.3935], ["Ga", 0.5, 0.3333, 0.3935], ["Ga", 0.6667, 0.6667, 0.3935], ["Ga", 0.8333, 1.0, 0.3935], ["Ga", 0.6667, 0.1667, 0.3935], ["Ga", 0.8333, 0.5, 0.3935], ["Ga", 0.0, 0.8333, 0.3935], ["Ga", 1.0, 0.3333, 0.3935], ["N", 0.0, 0.5, 0.381], ["N", 0.1667, 0.8333, 0.381], ["N", 0.0, 0.0, 0.381], ["N", 0.1667, 0.3333, 0.381], ["N", 0.3333, 0.6667, 0.381], ["N", 0.3333, 0.1667, 0.381], ["N", 0.5, 0.5, 0.381], ["N", 0.6667, 0.8333, 0.381], ["N", 0.5, 0.0, 0.381], ["N", 0.6667, 0.3333, 0.381], ["N", 0.8333, 0.6667, 0.381], ["N", 0.8333, 0.1667, 0.381], ["Ga", 0.0, 0.5, 0.343], ["Ga", 0.1667, 0.8333, 0.343], ["Ga", 0.0, 0.0, 0.343], ["Ga", 0.1667, 0.3333, 0.343], ["Ga", 0.3333, 0.6667, 0.343], ["Ga", 0.3333, 0.1667, 0.343], ["Ga", 0.5, 0.5, 0.343], ["Ga", 0.6667, 0.8333, 0.343], ["Ga", 0.5, 0.0, 0.343], ["Ga", 0.6667, 0.3333, 0.343], ["Ga", 0.8333, 0.6667, 0.343], ["Ga", 0.8333, 0.1667, 0.343], ["N", 0.1667, 0.6667, 0.3306], ["N", 0.3333, 1.0, 0.3306], ["N", 0.1667, 0.1667, 0.3306], ["N", 0.3333, 0.5, 0.3306], ["N", 0.5, 0.8333, 0.3306], ["N", 0.5, 0.3333, 0.3306], ["N", 0.6667, 0.6667, 0.3306], ["N", 0.8333, 1.0, 0.3306], ["N", 0.6667, 0.1667, 0.3306], ["N", 0.8333, 0.5, 0.3306], ["N", 0.0, 0.8333, 0.3306], ["N", 1.0, 0.3333, 0.3306], ["H", 0.3333, 1.0, 0.3108], ["H", 0.1667, 0.1667, 0.3108], ["H", 0.3333, 0.5, 0.3108], ["H", 0.5, 0.8333, 0.3108], ["H", 0.6667, 0.6667, 0.3108], ["H", 0.6667, 0.1667, 0.3108], ["H", 0.8333, 0.5, 0.3108], ["H", 0.0, 0.8333, 0.3108], ["H", 1.0, 0.3333, 0.3108], ["Ga", 0.002, 0.4987, 0.0002], ["Ga", 0.1634, 0.8318, 0.9996], ["Ga", 0.0016, 0.0033, 0.0022], ["Ga", 0.1667, 0.3307, 0.0], ["Ga", 0.3334, 0.6717, 0.0006], ["Ga", 0.3287, 0.1647, 0.9998], ["Ga", 0.5027, 0.4992, 0.9998], ["Ga", 0.6641, 0.8261, 0.9986], ["Ga", 0.502, 0.0022, 1.0], ["Ga", 0.6675, 0.3321, 0.001], ["Ga", 0.8365, 0.669, 0.0005], ["Ga", 0.8299, 0.1641, 0.0003], ["N", 0.1645, 0.6665, 0.0127], ["N", 0.3318, 0.9978, 0.0112], ["N", 0.1683, 0.169, 0.0146], ["N", 0.3346, 0.5026, 0.0109], ["N", 0.5038, 0.8358, 0.0121], ["N", 0.4988, 0.3311, 0.0117], ["N", 0.6689, 0.665, 0.0127], ["N", 0.8282, 0.9956, 0.0116], ["N", 0.6667, 0.1665, 0.0141], ["N", 0.836, 0.5009, 0.0118], ["N", 0.0006, 0.8352, 0.0131], ["N", 0.9994, 0.3311, 0.0119], ["Ga", 0.1662, 0.6669, 0.0505], ["Ga", 0.3331, 0.9997, 0.0499], ["Ga", 0.1673, 0.1673, 0.0513], ["Ga", 0.3334, 0.5002, 0.0499], ["Ga", 0.5014, 0.8345, 0.0501], ["Ga", 0.4995, 0.3327, 0.0501], ["Ga", 0.6673, 0.667, 0.0504], ["Ga", 0.8318, 0.999, 0.0501], ["Ga", 0.6666, 0.1664, 0.051], ["Ga", 0.8339, 0.5003, 0.0502], ["Ga", 0.0003, 0.8336, 0.0507], ["Ga", 0.9999, 0.3327, 0.0502], ["N", 0.0, 0.5, 0.0628], ["N", 0.1667, 0.8333, 0.0628], ["N", 0.0, 0.0, 0.0628], ["N", 0.1667, 0.3333, 0.0628], ["N", 0.3333, 0.6667, 0.0628], ["N", 0.3333, 0.1667, 0.0628], ["N", 0.5, 0.5, 0.0628], ["N", 0.6667, 0.8333, 0.0628], ["N", 0.5, 0.0, 0.0628], ["N", 0.6667, 0.3333, 0.0628], ["N", 0.8333, 0.6667, 0.0628], ["N", 0.8333, 0.1667, 0.0628], ["Ga", 0.0, 0.5, 0.1008], ["Ga", 0.1667, 0.8333, 0.1008], ["Ga", 0.0, 0.0, 0.1008], ["Ga", 0.1667, 0.3333, 0.1008], ["Ga", 0.3333, 0.6667, 0.1008], ["Ga", 0.3333, 0.1667, 0.1008], ["Ga", 0.5, 0.5, 0.1008], ["Ga", 0.6667, 0.8333, 0.1008], ["Ga", 0.5, 0.0, 0.1008], ["Ga", 0.6667, 0.3333, 0.1008], ["Ga", 0.8333, 0.6667, 0.1008], ["Ga", 0.8333, 0.1667, 0.1008], ["N", 0.1667, 0.6667, 0.1133], ["N", 0.3333, 1.0, 0.1133], ["N", 0.1667, 0.1667, 0.1133], ["N", 0.3333, 0.5, 0.1133], ["N", 0.5, 0.8333, 0.1133], ["N", 0.5, 0.3333, 0.1133], ["N", 0.6667, 0.6667, 0.1133], ["N", 0.8333, 1.0, 0.1133], ["N", 0.6667, 0.1667, 0.1133], ["N", 0.8333, 0.5, 0.1133], ["N", 0.0, 0.8333, 0.1133], ["N", 1.0, 0.3333, 0.1133], ["Ga", 0.1667, 0.6667, 0.1513], ["Ga", 0.3333, 1.0, 0.1513], ["Ga", 0.1667, 0.1667, 0.1513], ["Ga", 0.3333, 0.5, 0.1513], ["Ga", 0.5, 0.8333, 0.1513], ["Ga", 0.5, 0.3333, 0.1513], ["Ga", 0.6667, 0.6667, 0.1513], ["Ga", 0.8333, 1.0, 0.1513], ["Ga", 0.6667, 0.1667, 0.1513], ["Ga", 0.8333, 0.5, 0.1513], ["Ga", 0.0, 0.8333, 0.1513], ["Ga", 1.0, 0.3333, 0.1513], ["N", 0.0, 0.5, 0.1637], ["N", 0.1667, 0.8333, 0.1637], ["N", 0.0, 0.0, 0.1637], ["N", 0.1667, 0.3333, 0.1637], ["N", 0.3333, 0.6667, 0.1637], ["N", 0.3333, 0.1667, 0.1637], ["N", 0.5, 0.5, 0.1637], ["N", 0.6667, 0.8333, 0.1637], ["N", 0.5, 0.0, 0.1637], ["N", 0.6667, 0.3333, 0.1637], ["N", 0.8333, 0.6667, 0.1637], ["N", 0.8333, 0.1667, 0.1637], ["Ga", 0.0, 0.5, 0.2017], ["Ga", 0.1667, 0.8333, 0.2017], ["Ga", 0.0, 0.0, 0.2017], ["Ga", 0.1667, 0.3333, 0.2017], ["Ga", 0.3333, 0.6667, 0.2017], ["Ga", 0.3333, 0.1667, 0.2017], ["Ga", 0.5, 0.5, 0.2017], ["Ga", 0.6667, 0.8333, 0.2017], ["Ga", 0.5, 0.0, 0.2017], ["Ga", 0.6667, 0.3333, 0.2017], ["Ga", 0.8333, 0.6667, 0.2017], ["Ga", 0.8333, 0.1667, 0.2017], ["N", 0.1667, 0.6667, 0.2141], ["N", 0.3333, 1.0, 0.2141], ["N", 0.1667, 0.1667, 0.2141], ["N", 0.3333, 0.5, 0.2141], ["N", 0.5, 0.8333, 0.2141], ["N", 0.5, 0.3333, 0.2141], ["N", 0.6667, 0.6667, 0.2141], ["N", 0.8333, 1.0, 0.2141], ["N", 0.6667, 0.1667, 0.2141], ["N", 0.8333, 0.5, 0.2141], ["N", 0.0, 0.8333, 0.2141], ["N", 1.0, 0.3333, 0.2141], ["H", 0.3333, 1.0, 0.2339], ["H", 0.1667, 0.1667, 0.2339], ["H", 0.3333, 0.5, 0.2339], ["H", 0.5, 0.8333, 0.2339], ["H", 0.6667, 0.6667, 0.2339], ["H", 0.6667, 0.1667, 0.2339], ["H", 0.8333, 0.5, 0.2339], ["H", 0.0, 0.8333, 0.2339], ["H", 1.0, 0.3333, 0.2339], ["P", 0.9625, 0.3871, 0.8869], ["Ta", 0.4492, 0.5405, 0.8481], ["O", 0.0307, 0.7431, 0.6873], ["O", 0.9759, 0.8914, 0.6566], ["O", 0.0005, 0.8596, 0.874], ["O", 0.1646, 0.3001, 0.9647], ["O", 0.2858, 0.1581, 0.965], ["O", 0.3637, 0.4773, 0.8127], ["O", 0.6422, 0.6469, 0.9222], ["O", 0.2611, 0.4923, 0.6483], ["O", 0.8615, 0.6853, 0.9646], ["P", 0.5675, 0.6382, 0.9472], ["O", 0.3792, 0.6715, 0.837], ["Ta", 0.8325, 0.7671, 0.8534], ["O", 0.0076, 0.5766, 0.5792], ["O", 0.7697, 0.6344, 0.883], ["Ta", 0.1086, 0.992, 0.8993], ["O", 0.8122, 0.8005, 0.6197], ["O", 0.7402, 0.6777, 0.6624], ["O", 0.7951, 0.1604, 0.9648], ["O", 0.2911, 0.7799, 0.8733], ["O", 0.125, 0.8148, 0.964], ["P", 0.8154, 0.8297, 0.6514], ["O", 0.6309, 0.4999, 0.6958], ["O", 0.759, 0.8804, 0.8769], ["P", 0.089, 0.8542, 0.6683], ["O", 0.0068, 0.2731, 0.8831], ["P", 0.6418, 0.5277, 0.8986], ["O", 0.1465, 0.7424, 0.8195], ["O", 0.5386, 0.5133, 0.9645], ["O", 0.7189, 0.4402, 0.7834], ["O", 0.7994, 0.3061, 0.8854], ["P", 0.8945, 0.0748, 0.8256], ["O", 0.2002, 0.8284, 0.5787], ["O", 0.6139, 0.7852, 0.5815], ["P", 0.0563, 0.5394, 0.9361], ["O", 0.7051, 0.0554, 0.8928], ["O", 0.5355, 0.1509, 0.8835], ["P", 0.0014, 0.6578, 0.8125], ["O", 0.2096, 0.6187, 0.927], ["O", 0.3344, 0.207, 0.5815], ["O", 0.677, 0.1877, 0.9261], ["O", 0.4788, 0.6283, 0.6189], ["O", 0.2426, 0.3963, 0.8613], ["O", 0.4384, 0.6565, 0.8799], ["O", 0.2628, 0.2082, 0.8079], ["P", 0.9921, 0.756, 0.9475], ["O", 0.6868, 0.3149, 0.9658], ["O", 0.0043, 0.7576, 0.6093], ["O", 0.353, 0.6643, 0.5802], ["O", 0.5456, 0.8947, 0.8586], ["O", 0.7318, 0.0487, 0.6111], ["O", 0.6194, 0.3739, 0.6249], ["P", 0.3645, 0.721, 0.9389], ["O", 0.8845, 0.2219, 0.5787], ["O", 0.4509, 0.8464, 0.9243], ["O", 0.6456, 0.2842, 0.706], ["O", 0.3494, 0.3623, 0.6192], ["O", 0.5951, 0.4169, 0.7415], ["O", 0.9859, 0.2229, 0.6235], ["P", 0.879, 0.4901, 0.7799], ["O", 0.9171, 0.4302, 0.7588], ["O", 0.6411, 0.6738, 0.842], ["O", 0.4889, 0.8541, 0.6147], ["P", 0.5731, 0.3404, 0.769], ["O", 0.3332, 0.7351, 0.9676], ["O", 0.9298, 0.4883, 0.8096], ["O", 0.9819, 0.4081, 0.9189], ["O", 0.222, 0.9447, 0.6559], ["O", 0.9881, 0.8538, 0.9281], ["O", 0.4961, 0.4903, 0.6555], ["O", 0.895, 0.6785, 0.8298], ["O", 0.5423, 0.6781, 0.6896], ["O", 0.4772, 0.3814, 0.835], ["O", 0.9004, 0.9427, 0.8325], ["O", 0.6643, 0.4314, 0.9147], ["P", 0.3909, 0.7431, 0.8634], ["O", 0.4063, 0.2721, 0.7079], ["P", 0.5945, 0.5913, 0.6795], ["O", 0.5485, 0.1159, 0.6167], ["O", 0.5325, 0.0521, 0.965], ["P", 0.8693, 0.2066, 0.6084], ["P", 0.5797, 0.0069, 0.6044], ["O", 0.9711, 0.9363, 0.5823], ["P", 0.382, 0.4915, 0.6384], ["O", 0.8038, 0.6774, 0.5788], ["P", 0.1069, 0.7026, 0.5971], ["P", 0.1155, 0.2584, 0.8632], ["P", 0.661, 0.1716, 0.8956], ["P", 0.656, 0.2874, 0.6097], ["O", 0.1752, 0.676, 0.6185], ["O", 0.5557, 0.0018, 0.5758], ["O", 0.8025, 0.3, 0.617], ["P", 0.6706, 0.1768, 0.9557], ["O", 0.1384, 0.1472, 0.9263], ["O", 0.4723, 0.4698, 0.5781], ["O", 0.5109, 0.4771, 0.8828], ["O", 0.0372, 0.4966, 0.9642], ["O", 0.2076, 0.3432, 0.5796], ["O", 0.0211, 0.037, 0.9675], ["O", 0.4149, 0.6081, 0.9399], ["P", 0.5577, 0.3443, 0.7129], ["P", 0.4804, 0.7257, 0.5976], ["O", 0.0314, 0.5156, 0.8724], ["O", 0.0332, 0.2092, 0.8374], ["P", 0.8998, 0.7962, 0.5969], ["O", 0.759, 0.9202, 0.6561], ["O", 0.9524, 0.6593, 0.7828], ["P", 0.3847, 0.3478, 0.8098], ["O", 0.8659, 0.1011, 0.7997], ["O", 0.6527, 0.2933, 0.58], ["O", 0.4832, 0.3909, 0.7842], ["O", 0.2585, 0.9867, 0.9032], ["O", 0.6389, 0.7756, 0.9629], ["P", 0.1541, 0.1611, 0.9552], ["O", 0.7832, 0.0739, 0.8471], ["P", 0.694, 0.9638, 0.8682], ["O", 0.9905, 0.6324, 0.9303], ["O", 0.1333, 0.1444, 0.875], ["O", 0.5286, 0.1933, 0.7682], ["P", 0.3395, 0.344, 0.5892]]}, "definitions": "The barrier for holes is the channel's valence edge less the insulator's, and that for electrons is the insulator's conduction edge less the channel's. By our own rule, the glass's valence edge passes over one filled level for every 20 anions, which in oxides usually puts it 0.2 to 0.7 eV under the highest, and with nitrogen can put it further. Its conduction edge passes over up to as many empty levels that are spread over fewer than ten atoms.", "notes_on_the_results": {"why_null": "Most of this design's stacks have no gap, so charge can cross their interfaces and pin the line-up. The mean barriers are left null, as are those of each stack with no gap."}, "run_times": ["r²SCAN and HSE06 on the channel's crystal (4 atoms): 11 s on 16 vCPUs (Intel Xeon).", "melt, quench and vibrations of the glass with PET-MAD, 6 runs (105 atoms): 2,203 to 3,036 s each on 4 vCPUs (AMD EPYC).", "r²SCAN relaxation of the glass in the DFT code, 6 runs (105 atoms): 554 to 1,867 s each on 16 vCPUs (AMD EPYC, Intel Xeon).", "levels of the glass in the DFT code, once with HSE06 and twice with dielectric-dependent PBE0, 6 runs (105 atoms): 266 to 428 s each on 16 vCPUs (AMD EPYC).", "melt and quench of the insulator on the channel with PET-MAD, 10 runs (289 atoms): 848 to 1,522 s each on 16 vCPUs (AMD EPYC, Intel Xeon).", "r²SCAN relaxation of the stack in the DFT code, 10 runs (379 atoms): 625 to 2,402 s each on 16 vCPUs (AMD EPYC, Intel Xeon)."]}